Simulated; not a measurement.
{"formula": "Fe5As", "space_group": "Cmmm", "property": "relaxed structure and formation energy", "method": {"name": "r²SCAN", "program": "dft", "known_error": "On magnetic metals in our tests, it missed measured formation enthalpies by 0.08 eV per atom and volumes by 2% on average. Its competing phases and elements may have used any of our builds. Put on one zero, their energies agreed within 0.13 meV per atom in nine of ten, but about one magnetic run in fifty ended in another state."}, "notes": ["A learned potential took the relaxation's first steps, and DFT finished it. No distortion of lower symmetry was looked for, except any that an order of spins or orbitals brings, so the crystal may be unstable against one.", "The hull is built from a list of measured and predicted phases of these elements, in the same method. Most of those were relaxed by a learned potential and then loosely by DFT, which in a few left the potential's cell as it was.", "In our tests the cohesive energies of 22 transition metals missed by 0.4 eV per atom on average, and a compound carries its elements' errors in proportion.", "The states at the Fermi level are averaged over about 0.1 eV.", "A label such as Fe1 counts that element's sites, in the structure's order.", "Our list of phases has no other structure of this formula, so none was compared.", "r²SCAN puts the magnetic metals Cr, Fe and Co too low in energy beside many of their compounds, so one that has been made can seem unstable, most of all where that element is among its competing phases. In our tests, the formation energies of CoSb, Co₂P, Zr₂Co, HfCo₂, FeGe, FeSi and Cr₃Si lay about 0.1 to 0.2 eV per atom above measured ones, but those of Pt's alloys with Cr or Fe (CrPt₃, FePt, FePt₃ and Fe₃Pt) lay about as far below.", "r²SCAN can give a metal moments that are too large, or that the real one lacks, and can choose the wrong order."], "structure": {"cell": {"a": 3.179, "b": 11.742, "c": 3.953}, "sites": [["Fe", "2a", 0, 0, 0], ["Fe", "4i", 0, 0.3336, 0], ["Fe", "4j", 0, 0.1684, 0.5], ["As", "2c", 0.5, 0, 0.5]], "relaxed_in": "r²SCAN", "before_relaxation": {"source": "a calculated one from the Alexandria database", "space_group": "Cmmm", "cell": {"a": 3.066, "b": 11.87, "c": 3.959}, "sites": [["Fe", "2a", 0, 0, 0], ["Fe", "4i", 0, 0.3331, 0], ["Fe", "4j", 0, 0.1691, 0.5], ["As", "2c", 0.5, 0, 0.5]]}}, "values": {"formation_energy_eV_per_atom": -0.007, "energy_above_hull_meV_per_atom": 40, "cohesive_energy_eV_per_atom": 4.37, "band_gap_eV": 0.0, "states_at_fermi_level_per_eV_per_atom": 0.66, "unenhanced_sommerfeld_coefficient_mJ_per_K2_per_mol_of_atoms": 1.56, "density_g_per_cm3": 7.97, "volume_Å3_per_atom": 12.3, "magnetic_order": "ferromagnetic", "kind_of_order_is_decided_in_this_method": true, "net_moment_μB_per_formula_unit": 13.41, "dimensions_of_bonding": 3, "is_polar": false, "nearest_neighbours_Å": {"Fe–Fe": 2.49, "Fe–As": 2.54}, "neighbours": {"Fe1": "8 Fe (4 at 2.52 and 4 at 2.80 Å) and 4 As at 2.54 Å", "Fe2": "10 Fe at 2.52 to 2.77 Å and 2 As at 2.78 Å", "Fe3": "10 Fe at 2.49 to 2.80 Å and 2 As at 2.54 Å", "As": "12 Fe (8 at 2.54 and 4 at 2.78 Å) [AsFe₁₂ cuboctahedron]"}, "lowest_mixture_of_other_formulas": [{"formula": "Fe14As", "space_group": "P-1", "share_of_atoms": 0.769, "formation_energy_eV_per_atom": -0.029, "structure_is_from": "our own calculations"}, {"formula": "FeAs", "space_group": "Pnma", "share_of_atoms": 0.231, "formation_energy_eV_per_atom": -0.105, "structure_is_from": "the Materials Project"}], "energy_above_that_mixture_meV_per_atom": 40}, "notes_on_the_results": {"notes": ["Through its 4 As, Fe1 shares edges with 12 Fe, and corners with 20 Fe (Fe–As–Fe 113 to 180°). Through their 2 As, Fe2 and Fe3 each share edges with 3 Fe, and corners with 16 Fe (Fe–As–Fe 57 to 180°).", "The formation energy is relative to ferromagnetic bcc Fe and black As (not its usual form)."]}, "run_times": {"relaxation_and_ground_state": ["The learned potential PET-OMat, first guess at the structure, which DFT may not use (6 atoms): 15 s on 4 vCPUs (AMD EPYC).", "r²SCAN single point, 20 runs: from 7 s (6 atoms, 450 k-points, spin-polarised, light settings) to 24 s (12 atoms, 240 k-points, spin-polarised, light settings) on 4 vCPUs, summing to 5.1 min.", "r²SCAN single point, 14 runs (spin-polarised): from 5 s (12 atoms, 225 k-points, light settings) to 21 s (6 atoms, 1,536 k-points) on 16 vCPUs, summing to 2.3 min.", "r²SCAN relaxation, 5 runs (spin-polarised): from 9 s (6 atoms, 480 k-points, 7 steps) to 96 s (12 atoms, 252 k-points, 15 steps) on 16 vCPUs, summing to 2.8 min.", "r²SCAN single point with band energies (6 atoms, 1,536 k-points, bands at 506 k-points, spin-polarised): 16 s on 16 vCPUs (AMD EPYC).", "Together these used 1.8 vCPU-hours."]}}